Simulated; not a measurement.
{"material": "MgB₂ on diamond(001)", "family": "contacts to diamond", "design": {"semiconductor": "diamond", "face": "(001)", "contact": "MgB2", "termination": null}, "name": "MgB₂ on diamond(001)", "semiconductor": "diamond", "semiconductor_face": "(001)", "contact": "MgB2", "contact_structure": "relaxed from COD 1000026", "contact_space_group": "P6/mmm", "spin": "none, so any magnetic order is left out", "terminating_element": null, "segregated_element": null, "method": "Periodic cells of alternating semiconductor and contact, each with two interfaces and its own orientation of the contact, which takes the strain. The learned potential PET-MAD chose each cell's endings and arrangement. Our DFT code then relaxed all but the semiconductor's middle in r²SCAN (PAW, 480 eV). A barrier joins r²SCAN's Fermi level to the bulk's HSE06 band edges through the electrostatic potential in that middle, with spin–orbit coupling in the valence edge. It and the interface energy are means of the cell's two interfaces. The interface energy is against the bulk semiconductor and the strained contact, whose strain energy is the learned potential's, at the chemical potentials given, which are in the middle of any range that is left free, and against the pure element for any added atoms. That with no reservoir has each cell at the potentials that favour it least, of those that the two crystals allow. A relaxation has settled once its forces are under 0.12 eV/Å and the next step promises under 0.03 eV, or once they are under 0.35 eV/Å and two steps have gained under 0.03 eV.", "check_against_measurements": {"summary": "This method failed its comparison with measurements on such contacts. Against published hole barriers of 38 contacts on bare or terminated diamond, it was 0.62 eV off (root mean square), and 0.31 eV too high on average. The difference between two contacts or terminations was 0.66 eV off, which ties with the 0.67 eV of predicting none. Compounds and interface energies are unchecked. That comparison came before terminated faces were made to keep their order, and a rerun of most of those cases was no better. The calculated gap is 5.30 eV, against a measured 5.47 (as quoted by Baumann and Nemanich, Journal of Applied Physics 83, 2072, 1998). So these values are this method's, and aren't known to be a real contact's.", "properties": {}}, "notes": ["with one cell, the barrier is that of the arrangement found, and another search could give a different one", "every interface is clean and at 0 K; the search lets the outer 3 to 4 Å of each crystal mix, which for a reactive metal can take up most or all of the contact, as that may be only 11 Å thick", "the search is short and can miss the lowest arrangement, and the barriers have no image lowering or band bending", "the k-mesh is shifted to leave out the zone's centre, so states at a band's very edge aren't sampled; a negative barrier means that the Fermi level lies in the band, and its size is rough", "VASP supplied the band edges' small steps from the k-mesh to the true extrema, and the spin–orbit shift"], "caution": "Some of these results are doubtful; see the notes after them.", "electron_barrier_eV": 4.88, "hole_barrier_eV": 0.41, "hse06_band_gap_eV": 5.3, "interface_energy_J_per_m2": 3.73, "interface_energy_with_no_reservoir_J_per_m2": 4.02, "values_are": "means over the cells", "cells_without_a_result": 0, "barrier_standard_error_eV": 0.14, "barrier_standard_error_is": "from the 0.14 eV by which such a contact's cells usually scatter", "chemical_potentials_against_the_elements_eV": {"C": 0.0, "Mg": -0.27, "B": -0.14}, "cells": [{"contact_face": "(0001)", "contact_strains_percent": [-1.6, -5.3], "area_angstrom2": 38.0, "formula": "C132B40Mg25", "electron_barrier_eV": 4.88, "hole_barrier_eV": 0.41, "interface_energy_J_per_m2": 3.73, "k_mesh": [6, 4, 1], "largest_force_eV_per_angstrom": 0.296, "relaxation_settled": true, "thickest_mixed_layer_angstrom": 0.0, "contact_atoms": 65, "contact_atoms_over_3.6_angstrom_from_the_semiconductors": 43, "structure_from_the_learned_potential": {"lattice_angstrom": [[-5.035, 0.0, 0.0], [-2.518, -7.553, 0.0], [0.003, 0.757, 35.978]], "species": ["B", "B", "B", "B", "B", "B", "B", "B", "B", "B", "Mg", "Mg", "Mg", "Mg", "Mg", "C", "C", "C", "C", "C", "C", "C", "C", "C", "C", "C", "C", "C", "C", "C", "C", "C", "C", "C", "C", "C", "C", "C", "C", "C", "C", "C", "C", "C", "C", "C", "C", "C", "C", "C", "C", "C", "C", "C", "C", "C", "C", "C", "C", "C", "C", "C", "C", "C", "C", "C", "C", "C", "C", "C", "C", "C", "C", "C", "C", "C", "C", "C", "C", "C", "C", "C", "C", "C", "C", "C", "C", "C", "C", "C", "C", "C", "C", "C", "C", "C", "C", "C", "C", "C", "C", "C", "C", "C", "C", "C", "C", "C", "C", "C", "C", "C", "C", "C", "C", "C", "C", "C", "C", "C", "C", "C", "C", "C", "C", "C", "C", "C", "C", "C", "C", "C", "C", "C", "C", "C", "C", "C", "C", "C", "C", "C", "C", "C", "C", "C", "C", "Mg", "Mg", "Mg", "Mg", "Mg", "B", "B", "B", "B", "B", "B", "B", "B", "B", "B", "Mg", "Mg", "Mg", "Mg", "Mg", "B", "B", "B", "B", "B", "B", "B", "B", "B", "B", "Mg", "Mg", "Mg", "Mg", "Mg", "B", "B", "B", "B", "B", "B", "B", "B", "B", "B", "Mg", "Mg", "Mg", "Mg", "Mg"], "cartesian_positions_angstrom": [[-5.877, -3.779, -12.342], [-4.191, -3.78, -12.343], [-4.193, -0.755, -12.305], [-5.876, -6.804, -12.303], [-0.841, -0.754, -12.304], [-4.192, -6.805, -12.303], [-6.713, -5.293, -12.297], [-1.677, -2.268, -12.297], [-3.356, -5.291, -12.298], [-3.356, -2.267, -12.297], [-5.033, -2.326, -10.578], [-5.033, -5.228, -10.578], [-2.518, -3.779, -10.528], [-2.516, -6.864, -10.453], [-2.517, -0.692, -10.452], [-4.172, -3.776, -8.881], [-5.897, -3.779, -8.889], [-4.133, -6.314, -8.863], [-4.133, -1.239, -8.86], [-5.938, -6.313, -8.861], [-0.902, -1.238, -8.863], [-3.869, -5.041, -8.039], [-3.87, -2.512, -8.034], [-1.171, -2.515, -8.048], [-6.209, -5.037, -8.04], [-3.772, -7.55, -8.022], [-3.78, 0.004, -8.02], [-2.514, -2.532, -7.207], [-2.52, -5.03, -7.203], [-2.516, -0.084, -7.112], [-2.519, -7.481, -7.103], [-5.045, -2.513, -7.044], [-5.039, -5.055, -7.048], [-2.53, -3.778, -6.286], [-2.52, -1.295, -6.244], [-2.515, -6.268, -6.24], [-5.036, -6.328, -6.217], [-5.031, -1.238, -6.215], [-5.033, -3.786, -6.194], [-3.774, -6.306, -5.342], [-1.26, -1.266, -5.346], [-3.772, -3.787, -5.334], [-3.772, -1.265, -5.335], [-1.27, -3.778, -5.351], [-6.293, -6.291, -5.338], [-3.774, -5.051, -4.449], [-1.264, -2.52, -4.452], [-3.772, -2.524, -4.448], [-6.298, -5.032, -4.45], [-3.774, -7.564, -4.448], [-3.776, 0.001, -4.451], [-5.036, -5.036, -3.561], [-5.036, -2.518, -3.561], [-2.518, -5.036, -3.561], [-2.518, -2.518, -3.561], [-2.518, 0.0, -3.561], [0.0, 0.0, -3.561], [-5.036, -3.777, -2.67], [-5.036, -1.259, -2.67], [-2.518, -3.777, -2.67], [-2.518, -1.259, -2.67], [-5.036, -6.294, -2.67], [-2.518, -6.294, -2.67], [-3.777, -6.294, -1.78], [-3.777, -3.777, -1.78], [-6.294, -6.294, -1.78], [-6.294, -3.777, -1.78], [-1.259, -1.259, -1.78], [-3.777, -1.259, -1.78], [-3.777, -5.036, -0.89], [-3.777, -2.518, -0.89], [-6.294, -5.036, -0.89], [-1.259, -2.518, -0.89], [-1.259, 0.0, -0.89], [-3.777, 0.0, -0.89], [-2.518, -7.553, 0.0], [-2.518, -5.036, 0.0], [-5.036, -7.553, 0.0], [-5.036, -5.036, 0.0], [-5.036, -2.518, 0.0], [-2.518, -2.518, 0.0], [-2.518, -6.294, 0.89], [-2.518, -3.777, 0.89], [-5.036, -6.294, 0.89], [-5.036, -3.777, 0.89], [-5.036, -1.259, 0.89], [-2.518, -1.259, 0.89], [-3.777, -1.259, 1.78], [-6.294, -6.294, 1.78], [-1.259, -1.259, 1.78], [-3.777, -6.294, 1.78], [-3.777, -3.777, 1.78], [-1.259, -3.777, 1.78], [-6.294, -7.553, 2.67], [-6.294, -5.036, 2.67], [-3.777, -7.553, 2.67], [-3.777, -5.036, 2.67], [-3.777, -2.518, 2.67], [-1.259, -2.518, 2.67], [-2.518, -2.518, 3.561], [-5.036, -7.553, 3.561], [-5.036, -2.518, 3.561], [-2.518, -7.553, 3.561], [-2.518, -5.036, 3.561], [-5.036, -5.036, 3.561], [-5.046, -6.294, 4.452], [-2.524, -1.261, 4.447], [-2.518, -6.299, 4.449], [-2.521, -3.778, 4.446], [-5.042, -1.258, 4.451], [-5.038, -3.772, 4.448], [-3.782, -6.294, 5.333], [-6.299, -6.296, 5.345], [-3.777, -1.263, 5.338], [-3.779, -3.785, 5.33], [-1.27, -1.254, 5.333], [-1.263, -3.781, 5.335], [-3.773, -2.526, 6.221], [-3.796, -7.553, 6.226], [-6.293, -5.038, 6.226], [-3.766, -0.005, 6.229], [-1.262, -2.513, 6.217], [-3.786, -5.039, 6.224], [-0.005, -0.0, 7.065], [-5.037, -2.534, 7.098], [-2.522, -5.018, 7.102], [-2.517, -2.485, 7.13], [-5.04, -5.056, 7.134], [-2.521, -0.01, 7.176], [-5.042, -1.262, 7.928], [-2.532, -6.295, 7.929], [-5.043, -3.838, 7.998], [-2.523, -3.702, 7.992], [-2.523, -1.25, 8.099], [-5.049, -6.305, 8.084], [-1.27, -3.772, 8.913], [-3.781, -3.773, 8.91], [-1.172, -1.258, 8.932], [-3.7, -6.281, 8.927], [-3.877, -1.259, 8.932], [-6.4, -6.286, 8.926], [-0.907, -2.537, 9.752], [-3.423, -5.01, 9.754], [-6.657, -5.012, 9.756], [-4.137, -2.537, 9.755], [-0.869, 0.01, 9.774], [-4.177, 0.006, 9.778], [-5.035, -4.46, 11.34], [-2.517, -3.069, 11.348], [-2.52, 0.009, 11.416], [-5.037, -1.441, 11.463], [-2.518, -6.09, 11.468], [-5.876, -6.034, 13.183], [-3.358, -1.505, 13.182], [-4.198, -6.035, 13.183], [-1.68, -1.506, 13.184], [-4.195, -3.019, 13.188], [-3.36, -4.521, 13.189], [-5.878, -3.019, 13.189], [-1.677, -4.522, 13.19], [-4.194, 0.006, 13.227], [-0.844, 0.007, 13.227], [-2.52, 0.008, 14.945], [-2.52, -6.03, 14.946], [-5.037, -4.526, 14.938], [-2.52, -3.011, 14.938], [-5.037, -1.508, 14.946], [-5.878, -6.038, 16.686], [-3.361, -4.527, 16.683], [-5.879, -3.017, 16.683], [-3.361, -1.506, 16.685], [-0.844, 0.004, 16.688], [-4.191, -6.039, 16.686], [-1.673, -4.528, 16.683], [-4.19, -3.018, 16.683], [-1.673, -1.507, 16.685], [-4.191, 0.004, 16.688], [-2.518, 0.005, 18.436], [-2.518, -6.036, 18.435], [-5.036, -4.527, 18.435], [-2.518, -3.016, 18.434], [-5.036, -1.505, 18.435], [-5.877, -6.041, 20.178], [-3.359, -4.53, 20.176], [-5.877, -3.02, 20.173], [-3.359, -1.509, 20.176], [-0.842, 0.002, 20.178], [-4.189, -6.042, 20.178], [-1.672, -4.531, 20.176], [-4.189, -3.021, 20.173], [-1.672, -1.51, 20.177], [-4.189, 0.001, 20.179], [-2.516, 0.001, 21.931], [-2.516, -6.038, 21.931], [-5.034, -4.534, 21.924], [-2.516, -3.019, 21.924], [-5.034, -1.504, 21.924]]}, "structure_relaxed_in_r2scan": {"lattice_angstrom": [[-5.035, 0.0, 0.0], [-2.518, -7.553, 0.0], [0.0, 0.761, 36.221]], "species": ["B", "B", "B", "B", "B", "B", "B", "B", "B", "B", "Mg", "Mg", "Mg", "Mg", "Mg", "C", "C", "C", "C", "C", "C", "C", "C", "C", "C", "C", "C", "C", "C", "C", "C", "C", "C", "C", "C", "C", "C", "C", "C", "C", "C", "C", "C", "C", "C", "C", "C", "C", "C", "C", "C", "C", "C", "C", "C", "C", "C", "C", "C", "C", "C", "C", "C", "C", "C", "C", "C", "C", "C", "C", "C", "C", "C", "C", "C", "C", "C", "C", "C", "C", "C", "C", "C", "C", "C", "C", "C", "C", "C", "C", "C", "C", "C", "C", "C", "C", "C", "C", "C", "C", "C", "C", "C", "C", "C", "C", "C", "C", "C", "C", "C", "C", "C", "C", "C", "C", "C", "C", "C", "C", "C", "C", "C", "C", "C", "C", "C", "C", "C", "C", "C", "C", "C", "C", "C", "C", "C", "C", "C", "C", "C", "C", "C", "C", "C", "C", "C", "Mg", "Mg", "Mg", "Mg", "Mg", "B", "B", "B", "B", "B", "B", "B", "B", "B", "B", "Mg", "Mg", "Mg", "Mg", "Mg", "B", "B", "B", "B", "B", "B", "B", "B", "B", "B", "Mg", "Mg", "Mg", "Mg", "Mg", "B", "B", "B", "B", "B", "B", "B", "B", "B", "B", "Mg", "Mg", "Mg", "Mg", "Mg"], "cartesian_positions_angstrom": [[-5.898, -3.778, -12.356], [-4.171, -3.785, -12.357], [-4.172, -0.76, -12.327], [-5.897, -6.802, -12.327], [-0.861, -0.752, -12.33], [-4.172, -6.81, -12.331], [-6.698, -5.297, -12.344], [-1.662, -2.274, -12.346], [-3.372, -5.288, -12.346], [-3.371, -2.264, -12.343], [-5.035, -2.323, -10.561], [-5.034, -5.239, -10.561], [-2.518, -3.781, -10.464], [-2.517, -6.856, -10.406], [-2.516, -0.706, -10.406], [-4.17, -3.782, -8.876], [-5.901, -3.78, -8.884], [-4.13, -6.321, -8.867], [-4.13, -1.242, -8.866], [-5.938, -6.315, -8.864], [-0.904, -1.246, -8.865], [-3.864, -5.048, -8.035], [-3.867, -2.517, -8.035], [-1.172, -2.521, -8.036], [-6.208, -5.039, -8.035], [-3.776, -7.56, -8.017], [-3.781, -0.001, -8.018], [-2.519, -2.532, -7.206], [-2.518, -5.028, -7.201], [-2.52, -0.072, -7.114], [-2.52, -7.493, -7.107], [-5.037, -2.519, -7.05], [-5.036, -5.044, -7.052], [-2.518, -3.778, -6.279], [-2.517, -1.291, -6.246], [-2.518, -6.271, -6.243], [-5.034, -6.318, -6.221], [-5.037, -1.248, -6.215], [-5.037, -3.782, -6.188], [-3.777, -6.296, -5.342], [-1.262, -1.262, -5.338], [-3.771, -3.779, -5.339], [-3.774, -1.261, -5.343], [-1.266, -3.784, -5.338], [-6.293, -6.3, -5.344], [-3.772, -5.041, -4.45], [-1.263, -2.521, -4.452], [-3.773, -2.516, -4.451], [-6.298, -5.046, -4.451], [-3.777, -7.554, -4.45], [-3.777, -0.004, -4.45], [-5.036, -5.036, -3.561], [-5.036, -2.518, -3.561], [-2.518, -5.036, -3.561], [-2.518, -2.518, -3.561], [-2.518, 0.0, -3.561], [0.0, 0.0, -3.561], [-5.036, -3.777, -2.67], [-5.036, -1.259, -2.67], [-2.518, -3.777, -2.67], [-2.518, -1.259, -2.67], [-5.036, -6.294, -2.67], [-2.518, -6.294, -2.67], [-3.777, -6.294, -1.78], [-3.777, -3.777, -1.78], [-6.294, -6.294, -1.78], [-6.294, -3.777, -1.78], [-1.259, -1.259, -1.78], [-3.777, -1.259, -1.78], [-3.777, -5.036, -0.89], [-3.777, -2.518, -0.89], [-6.294, -5.036, -0.89], [-1.259, -2.518, -0.89], [-1.259, 0.0, -0.89], [-3.777, 0.0, -0.89], [-2.518, -7.553, 0.0], [-2.518, -5.036, 0.0], [-5.036, -7.553, 0.0], [-5.036, -5.036, 0.0], [-5.036, -2.518, 0.0], [-2.518, -2.518, 0.0], [-2.518, -6.294, 0.89], [-2.518, -3.777, 0.89], [-5.036, -6.294, 0.89], [-5.036, -3.777, 0.89], [-5.036, -1.259, 0.89], [-2.518, -1.259, 0.89], [-3.777, -1.259, 1.78], [-6.294, -6.294, 1.78], [-1.259, -1.259, 1.78], [-3.777, -6.294, 1.78], [-3.777, -3.777, 1.78], [-1.259, -3.777, 1.78], [-6.294, -7.553, 2.67], [-6.294, -5.036, 2.67], [-3.777, -7.553, 2.67], [-3.777, -5.036, 2.67], [-3.777, -2.518, 2.67], [-1.259, -2.518, 2.67], [-2.518, -2.518, 3.561], [-5.036, -7.553, 3.561], [-5.036, -2.518, 3.561], [-2.518, -7.553, 3.561], [-2.518, -5.036, 3.561], [-5.036, -5.036, 3.561], [-5.034, -6.292, 4.45], [-2.516, -1.26, 4.449], [-2.516, -6.297, 4.454], [-2.515, -3.78, 4.45], [-5.033, -1.254, 4.451], [-5.035, -3.774, 4.449], [-3.78, -6.297, 5.342], [-6.288, -6.3, 5.344], [-3.77, -1.264, 5.339], [-3.776, -3.777, 5.337], [-1.261, -1.263, 5.34], [-1.257, -3.777, 5.34], [-3.77, -2.518, 6.23], [-3.784, -7.557, 6.231], [-6.291, -5.039, 6.228], [-3.766, -0.007, 6.233], [-1.263, -2.518, 6.231], [-3.779, -5.037, 6.226], [0.001, -0.003, 7.077], [-5.034, -2.542, 7.102], [-2.518, -5.02, 7.1], [-2.517, -2.49, 7.14], [-5.034, -5.064, 7.133], [-2.515, 0.003, 7.174], [-5.031, -1.269, 7.935], [-2.513, -6.29, 7.935], [-5.032, -3.845, 8.002], [-2.513, -3.716, 7.999], [-2.514, -1.247, 8.096], [-5.033, -6.302, 8.097], [-1.255, -3.777, 8.908], [-3.772, -3.778, 8.905], [-1.164, -1.265, 8.922], [-3.684, -6.294, 8.92], [-3.863, -1.268, 8.923], [-6.381, -6.291, 8.925], [-0.902, -2.538, 9.757], [-3.421, -5.02, 9.754], [-6.648, -5.016, 9.755], [-4.131, -2.541, 9.756], [-0.864, -0.002, 9.771], [-4.169, -0.004, 9.768], [-5.034, -4.477, 11.295], [-2.517, -3.073, 11.296], [-2.517, 0.002, 11.352], [-5.034, -1.456, 11.449], [-2.517, -6.095, 11.45], [-5.889, -6.036, 13.228], [-3.372, -1.506, 13.23], [-4.178, -6.044, 13.23], [-1.662, -1.514, 13.228], [-4.171, -3.027, 13.215], [-3.38, -4.522, 13.215], [-5.898, -3.02, 13.211], [-1.653, -4.53, 13.212], [-4.169, -0.001, 13.241], [-0.864, 0.005, 13.241], [-2.516, 0.002, 15.008], [-2.516, -6.038, 15.006], [-5.034, -4.531, 14.997], [-2.516, -3.018, 14.997], [-5.035, -1.511, 15.005], [-5.906, -6.039, 16.78], [-3.388, -4.529, 16.777], [-5.906, -3.019, 16.777], [-3.389, -1.508, 16.779], [-0.87, 0.002, 16.783], [-4.163, -6.041, 16.78], [-1.645, -4.53, 16.778], [-4.163, -3.02, 16.776], [-1.645, -1.509, 16.78], [-4.163, 0.001, 16.782], [-2.517, 0.002, 18.551], [-2.516, -6.04, 18.551], [-5.035, -4.53, 18.549], [-2.516, -3.02, 18.549], [-5.034, -1.509, 18.55], [-5.906, -6.041, 20.324], [-3.388, -4.53, 20.321], [-5.905, -3.018, 20.319], [-3.388, -1.508, 20.322], [-0.87, 0.002, 20.325], [-4.163, -6.042, 20.324], [-1.645, -4.532, 20.321], [-4.163, -3.02, 20.318], [-1.644, -1.51, 20.322], [-4.162, 0.001, 20.324], [-2.516, 0.0, 22.105], [-2.517, -6.04, 22.104], [-5.034, -4.533, 22.096], [-2.516, -3.02, 22.093], [-5.034, -1.506, 22.097]]}}], "notes_on_the_results": {"notes": ["at hole barriers under 0.59 eV the Fermi level is inside r²SCAN's own valence band, whose holes may hold the barrier up", "the search could add or remove atoms at the chemical potentials given, as if from a reservoir, and the interface energy includes what that gained; had the two crystals been their only source, with pure elements left over, the same cells would give 4.02 J/m², or less if those elements reacted in turn"]}, "run_times": ["structure search with the learned potential PET-MAD, 2 runs (197 to 259 atoms): 1,303 to 2,177 s each on 16 vCPUs (AMD EPYC).", "r²SCAN relaxation in our DFT code (197 atoms): 519 s on 16 vCPUs (Intel Xeon).", "r²SCAN single point in our DFT code (197 atoms): 298 s on 16 vCPUs (AMD EPYC)."]}